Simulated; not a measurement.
{"formula": "NaTlSr2Cl6", "space_group": "R3", "property": "refractive index and optical absorption", "method": {"name": "r²SCAN+rVV10 by independent particles, moved to HSE06's gap, without excitons, local fields, phonons or spin–orbit coupling", "program": "dft", "known_error": "In our tests on 54 crystals with direct gaps over 1.2 eV, it missed the refractive index measured below the gap by 3% on average, while Abbe numbers were about a quarter too high, and absorption near the edge was often only half the measured."}, "notes": ["If p, d or f levels of Tl form a band edge, spin–orbit coupling mixes them, which can shrink the spread between polarisations.", "The onsets share the error of HSE06's gap. In our tests on ten halides of Tl or Pb, HSE06 without spin–orbit coupling missed the measured gap by 0.3 eV on average, either way.", "In our tests on five halides of Tl or Pb, HSE06's gap with the coupling was 0.4 to 1.0 eV narrower than the measured one.", "Coordinates of k are in the reciprocal axes of the conventional cell.", "The remaining notes are on the crystal's structure and ground state.", "Without spin–orbit coupling, the gap in r²SCAN+rVV10 of a halide of Tl or Pb is typically about 10% too narrow.", "With spin–orbit coupling a gap in r²SCAN+rVV10 is usually too narrow, so it needn't be nearer the real one than the gap without."], "caution": "Some of these results are doubtful; see the notes after them.", "structure": {"cell": {"a": 7.432, "c": 19.345}, "sites": [["Na", "3a", 0, 0, 0], ["Tl", "3a", 0, 0, 0.4827], ["Sr", "3a", 0, 0, 0.2039], ["Sr", "3a", 0, 0, 0.6941], ["Cl", "9b", 0.0193, 0.3544, 0.2707], ["Cl", "9b", 0.0753, 0.7126, 0.7676]], "relaxed_in": "r²SCAN+rVV10", "starting_structure": "a calculated one from the Alexandria database"}, "values": {"refractive_index_at_long_wavelengths": 1.7, "electronic_permittivity": 2.88, "refractive_index_at_589_nm": 1.73, "refractive_index_at_589_nm_by_polarisation": {"across c": 1.73, "along c": 1.71}, "birefringence_at_long_wavelengths": 0.018, "birefringence_at_589_nm": 0.019, "abbe_number": 34, "onset_of_direct_absorption_at_1_per_μm_eV": 5.33, "onset_above_band_gap_eV": 0.02, "onset_of_direct_absorption_at_10_per_μm_eV": 5.76, "direct_absorption_at_589_nm_per_μm": 0, "efficiency_of_an_ideal_solar_cell_0.5_μm_thick_by_direct_absorption_percent": 0.0}, "ground_state": {"method": "r²SCAN+rVV10", "program": "dft", "energy_above_hull_meV_per_atom": 78, "magnetic_order": "none"}, "notes_on_the_results": {"notes": ["Every transition is moved up by 0.64 eV, which makes the least direct gap 5.31 eV, as in HSE06. That is also its band gap.", "The transition across r²SCAN+rVV10's least direct gap, at the zone-boundary point k = (0, 0, 1.5), is allowed: its Kane energy 2|p|²/m is 1.11 eV, as a mean over polarisations (0.00 across c and 3.3 along c).", "Some polarisation reaches 1 per μm at 5.31 eV, and at 5.67 eV all of them do, a spread of 0.36 eV. By axis, it is first reached at 5.67 eV across c and 5.31 eV along c.", "Up to 12 eV, the mean ε₂, smoothed by 0.1 eV, has 6 peaks, of which the lowest in energy and the most prominent are 1.3 at 5.9 eV, 3.2 at 7.7 eV, 3.8 at 8.7 eV and 3.3 at 10.5 eV.", "Spin–orbit coupling, which is left out, narrows the least direct gap by 0.25 eV, and may move the onsets by as much."]}, "run_times": {"this_property": ["HSE06 single point with band energies (10 atoms, 16 k-points, bands at 2 k-points): 28 s on 16 vCPUs (Intel Xeon).", "r²SCAN+rVV10 single point with independent-particle optics (10 atoms, 4×4×4 k-mesh, 107 bands, k·p interpolation between the k-points): 76 s on 4 vCPUs (Intel Xeon).", "r²SCAN+rVV10 single point with independent-particle optics (10 atoms, 4×4×4 k-mesh, 1 k-point for the optics, 40 empty bands): 66 s on 4 vCPUs (Intel Xeon).", "Together these used 17 vCPU-minutes."]}}